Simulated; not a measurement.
{"formula": "KNaTeO3", "space_group": "P-3", "property": "band gap", "method": {"name": "HSE06, without phonons or spin–orbit coupling, but for the values that name the coupling", "program": "dft", "known_error": "In our tests on crystals other than halides to which it gave 4 to 6 eV, HSE06 missed 14 measured band gaps by 0.4 eV on average, nearly always too narrow, and 28 edges of absorption by as much, either way."}, "notes": ["HSE06's band edges were sought on its k-mesh, at points where the ground state's bands lie at or near their edges, and where its own levels pointed to a narrower gap. So a place that symmetry doesn't fix is usually taken from those bands, and is only rough.", "The change that spin–orbit coupling makes to the gap is from HSE06 made self-consistent with it.", "Coordinates of k are in the reciprocal axes of the conventional cell."], "structure": {"cell": {"a": 6.032, "c": 6.81}, "sites": [["K", "1a", 0, 0, 0], ["K", "1b", 0, 0, 0.5], ["Na", "2d", "1/3", "2/3", 0.1138], ["Te", "2d", "1/3", "2/3", 0.6455], ["O", "6g", 0.0625, 0.3899, 0.7723]], "relaxed_in": "r²SCAN", "starting_structure": "a calculated one, made by putting other elements into a structure from the Materials Project or the Crystallography Open Database and relaxing it with the learned potential PET-OMat"}, "values": {"band_gap_eV": 4.69, "gap_type": "indirect", "valence_top_at": "A", "conduction_bottom_at": "near k = (0.33, 0.33, 0.16)", "least_direct_gap_eV": 5.0, "least_direct_gap_at": "near k = (0.3, 0.31, 0.27)", "band_gap_with_spin_orbit_eV": 4.68, "least_direct_gap_with_spin_orbit_eV": 4.99}, "ground_state": {"method": "r²SCAN", "program": "dft", "energy_above_hull_meV_per_atom": 42, "band_gap_eV": 3.86, "band_gap_with_spin_orbit_eV": 3.86, "magnetic_order": "none"}, "run_times": {"this_property": ["HSE06 single point with band energies, 2 runs (12 atoms): 10 s (18 k-points, bands at 2 k-points) and 16 s (3×3×3 k-mesh, bands at 5 k-points) on 16 vCPUs (AMD EPYC).", "HSE06+SOC single point with band energies (12 atoms, 18 k-points, bands at 2 k-points): 56 s on 16 vCPUs (AMD EPYC).", "Together these used 22 vCPU-minutes."]}}